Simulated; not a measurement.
{"formula": "CsSbPo2", "space_group": "P2_1/c", "property": "point defect", "of": {"defect": "Ba on Cs's site"}, "method": {"name": "DD-RSH-CAM supercell at one k-point, with the atoms held where r²SCAN+rVV10 left them after a search in PBEsol, and corrected for its size", "program": "VASP 6.6.1, with our DFT code for the band gap and the permittivities, and pydefect 0.10.1 for the correction", "known_error": "Seventeen donors' levels were 0.19 eV from measured ones on average, but the six deeper than 0.1 eV were 0.4 off and the worst 1.7."}, "notes": ["Charges from +1 to −1 were calculated, in a supercell of 48 atoms whose images lie 11.1 Å apart. There, at one mean-value k-point, away from Γ, VASP relaxed twelve defect structures with PBEsol, and then, with r²SCAN+rVV10, the best at each charge that the defect held. A relaxation stops, often at its first step in the second functional, once it is predicted to gain under 4 meV more in the first or 8 meV in the second, and that gain is counted. One that runs out of steps may have up to 50 meV left. The size correction (after Kumagai and Oba) uses a static permittivity of 10 to 34 by axis.", "VASP then ran DD-RSH-CAM on four of the defect's structures and on the perfect cell, with the atoms held. Those are the states that were stable in r²SCAN or might become so, and the hybrid hasn't tested any other charge. The valence-band top is the perfect cell's highest level, moved by r²SCAN's step from its k-point to the true top, and the gap of 0.8 eV is DD-RSH-CAM's by our DFT code. These values leave out spin–orbit coupling, which narrows the ground state's gap by 0.19 eV. DD-RSH-CAM's share of exact exchange falls from 100% at short range to 9% at long range, which is the inverse of the crystal's electronic permittivity, and is half way between at 0.4 Å.", "Only the nearest neighbours are listed, so longer bonds may be left out.", "A shallow level's depth isn't the hybrid's own, since the model takes its mass and permittivity from the study in r²SCAN.", "The remaining notes are on the crystal's structure and ground state.", "Rough estimates, from structures that learned potentials relaxed, put some other structures of this formula higher, and DFT didn't calculate them.", "Nearly all the compounds of Po from which the hull is built are copies of like elements' compounds, so a missing competing phase is likelier than usual.", "The ground state's band edges weren't searched for again with spin–orbit coupling, so its gap with that may be too wide. The ground state's two gaps alone don't show whether spin–orbit coupling has inverted the bands.", "Without spin–orbit coupling, the gap in r²SCAN+rVV10 of a compound of Pb, Bi or Po can be far wider than the real one, as it is in PbTe and Bi₂Te₃.", "With spin–orbit coupling a gap in r²SCAN+rVV10 is usually too narrow, unless the bands are inverted, so it needn't be nearer the real one than the gap without."], "structure": {"cell": {"a": 7.769, "b": 11.117, "c": 8.245, "beta": 103.47}, "sites": [["Cs", "4e", 0.1905, 0.0479, 0.2784], ["Sb", "4e", 0.4099, 0.6716, 0.3715], ["Po", "4e", 0.1449, 0.7564, 0.5354], ["Po", "4e", 0.3229, 0.0782, 0.7883]], "relaxed_in": "r²SCAN+rVV10", "starting_structure": "a guess, made by putting other elements into another crystal's structure, with its cell estimated from like compounds, by learned potentials and a fit to DFT's volumes"}, "values": {"host_band_gap_eV": 0.84, "stable_charges": [1, 0], "transition_levels": [{"charges": "+1/0", "above_valence_band_eV": 0.84, "below_conduction_band_eV": 0.0, "kind": "shallow donor"}]}, "ground_state": {"method": "r²SCAN+rVV10", "program": "our DFT code", "energy_above_hull_meV_per_atom": 20, "magnetic_order": "none"}, "notes_on_the_results": {"notes": ["As the Fermi level rises through the gap, the defect's charge goes from +1 to 0. (+1/0) is shallow: no deeper state of its electron was found, and a hydrogen-like model with a calculated band mass of 0.21 free-electron masses binds it by under 0.01 eV. No negative state was found to be stable in the gap (though the crossing (+1/−1) lies only 0.18 eV inside the conduction band).", "Counting from the valence-band top, the study from r²SCAN+rVV10's energies, in HSE06's gap of 0.7 eV, has (+1/0) shallow, under 0.01 eV from the conduction-band bottom by a hydrogen-like model.", "At a charge of +1, it has 9 Po at 3.68 to 4.22 Å, 4 Sb at 4.15 to 4.52 Å and 1 Cs at 4.90 Å, where Cs had 5 Sb at 3.85 to 4.85 Å, 9 Po at 3.91 to 4.41 Å and 1 Cs at 4.96 Å (of which 1 Sb is now 5.14 Å away), and lies 0.4 Å off the site, and 2 Po atoms have moved 1.4 Å off their sites."]}, "run_times": {"this_property": ["Our DFT code, r²SCAN DFPT permittivity and Born charges with their ground state, 2 runs (16 atoms): 25 min (60 k-points, 576-point k-mesh for the field's response in a reduced basis) and 75 min (224 k-points, 1,152-point k-mesh for the field's response in a reduced basis) on 32 vCPUs (Intel Xeon).", "Our DFT code, RPA@r²SCAN dielectric matrix at one q-point with its ground state (16 atoms, 1 k-point, 2,889 empty bands, 100 eV screening cutoff): 1.9 min on 16 vCPUs (Intel Xeon).", "Our DFT code, DD-RSH-CAM single point (16 atoms, 20 k-points): 5.8 min on 32 vCPUs (Intel Xeon).", "Our DFT code, DD-RSH-CAM's screened stand-in single point with band energies (16 atoms, 20 k-points, bands at 5 k-points): 6.3 min on 32 vCPUs (Intel Xeon).", "Our DFT code, r²SCAN single point (16 atoms, 12 k-points): 47 s on 4 vCPUs (Intel Xeon).", "Our DFT code, r²SCAN single point (16 atoms, 60 k-points): 35 s on 16 vCPUs (Intel Xeon).", "Our DFT code, r²SCAN single point with band energies, 3 runs (16 atoms, 45 k-points): from 19 s (bands at 4 k-points) to 62 s (bands at 100 k-points) on 16 vCPUs (Intel Xeon), summing to 2.1 min.", "Our DFT code, HSE06 single point with band energies (16 atoms, 20 k-points, bands at 5 k-points): 4.0 min on 32 vCPUs (AMD EPYC).", "Our DFT code, r²SCAN DFPT Γ-point phonons, permittivity and Born charges with their ground state (16 atoms, 60 k-points): 2.4 h on 16 vCPUs (Intel Xeon).", "pydefect, finite-size charge corrections, 20 runs: 2 to 3 s each on 4 vCPUs (AMD EPYC), summing to 50 s.", "Its runs, timed or not, include those on the perfect crystal, and the semilocal search for the defect's structures."]}}